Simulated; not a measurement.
{"formula": "CoPt4", "space_group": "I4/mmm", "property": "surface energy and work function", "of": {"face": "(1 0 5)", "termination": "CoPt4, with CoPt4 at 2.24 Å beneath it as cut"}, "method": {"name": "r²SCAN on a slab", "program": "dft", "known_error": "In our r²SCAN tests on four faces of Fe and Ni, work functions were 0.25 to 1.0 eV too low, and Fe's mean surface energy matched measurement; other magnets' are untested."}, "notes": ["The slab was started in the crystal's magnetic order, and no other was tried at the face.", "The surface stress is rough: in our test on one face of a metal, it went from 0.8 to 1.9 N/m with the mesh and the thickness.", "The moments are sizes, for each element's outermost atoms, however deep those lie. Each is within a sphere whose radius is about 0.4 of its atom's shortest bond, so a change in that bond at the face changes the value by that alone.", "The cut breaks 30.8 Pt–Pt (2.73 to 2.83 Å), 12.3 Co–Pt (2.63 Å) and 3.1 Co–Co (2.73 Å) bonds per nm², for the two new faces together.", "The slab is bare and stoichiometric. A learned potential (PET-OMat) chose its cut and starting positions, from which r²SCAN relaxed it. A reconstruction may have been missed, and no other thickness was tried.", "The values leave out spin–orbit coupling.", "The remaining notes are on the crystal's structure and ground state.", "r²SCAN puts the magnetic metals Cr, Fe and Co too low in energy beside many of their compounds, so one that has been made can seem unstable, most of all where that element is among its competing phases.", "r²SCAN can give a metal moments that are too large, or that the real one lacks, and can choose the wrong order."], "values": {"surface_energy_J_per_m2": 1.71, "work_function_eV": 5.46, "tensile_surface_stress_averaged_over_directions_N_per_m": 3.8, "outer_atoms_move_out_from_slab_middle_A": {"Pt": {"least": -0.08, "greatest": 0.05}, "Co": -0.12}, "moment_within_spheres_of_topmost_atoms_μB": {"Pt": 0.24, "Co": 2.3}, "their_moment_within_spheres_in_the_crystal_μB": {"Pt": 0.31, "Co": 2.27}}, "structure": {"cell": {"a": 2.726, "c": 19.554}, "sites": [["Co", "2a", 0, 0, 0], ["Pt", "4e", 0, 0, 0.1976], ["Pt", "4e", 0, 0, 0.4086]], "relaxed_in": "r²SCAN", "starting_structure": "a calculated one from the Alexandria database", "slab": {"atoms": 25, "thickness_A": 11.2, "surface_cell": {"a": 2.73, "b": 12.0, "gamma": 96.5}}}, "ground_state": {"method": "r²SCAN", "program": "dft", "energy_above_hull_meV_per_atom": 31, "magnetic_order": "ferromagnetic"}, "run_times": {"this_property": ["The learned potential PET-OMat, first guess at the structure, which DFT may not use (5 atoms): 19 s on 4 vCPUs (AMD EPYC).", "The learned potential PET-OMat, screening and relaxations of candidate slabs, 3 runs (at most 96 atoms): from 25 s (1 face) to 2.5 min (14 faces) on 16 vCPUs, summing to 3.8 min.", "r²SCAN relaxation in a fixed cell (25 atoms, 56 k-points, spin-polarised, cell with vacuum, 5 steps): 2.4 min on 16 vCPUs (AMD EPYC).", "r²SCAN single point, 2 runs (spin-polarised): 7 s (5 atoms, 2,900 k-points) and 8 s (25 atoms, 100 k-points, cell with vacuum) on one H100 GPU.", "r²SCAN single point (5 atoms, 2,800 k-points, spin-polarised): 74 s on 4 vCPUs (Intel Xeon 6975P-C).", "r²SCAN relaxation in a fixed cell, 3 runs (spin-polarised, cell with vacuum): from 14 s (10 atoms, 196 k-points, 3 steps) to 3.5 min (40 atoms, 28 k-points, 6 steps) on 16 vCPUs (AMD EPYC), summing to 6.2 min.", "r²SCAN single point, 5 runs (spin-polarised): from 19 s (10 atoms, 400 k-points, cell with vacuum) to 3.1 min (20 atoms, 120 k-points, cell with vacuum) on 16 vCPUs (AMD EPYC), summing to 8.4 min.", "Together these used 5.7 vCPU-hours and 15 s of an H100.", "These runs were for 4 cuts of its faces together."]}}